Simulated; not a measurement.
{"formula": "NaNbO3", "space_group": "Pbcm", "property": "the gap and the moments in a hybrid functional", "method": {"name": "a hybrid functional, starting from the crystal as relaxed in r²SCAN", "program": "dft", "settings": {"hybrid": "r2SCAN0"}, "run_in": "r²SCAN0", "as_run": ["The DFT code calculated the crystal as relaxed in r²SCAN, with no atom moved, in r²SCAN0, which has 25% exact exchange at every range, with the rest of exchange and correlation from r²SCAN."], "in_general": "Bands and any moments are made self-consistent in the hybrid from the ground state's magnetic order, with atoms held and without spin–orbit coupling. The less a crystal screens, the more exact exchange it needs. In our tests against 125 nonmagnetic solids' measured gaps, HSE06 was mostly nearer where PBE0 gave under 5 eV, which averaged 0.5 too wide. PBE0 was nearer above. Beyond 6.5 eV both fell short. The DFT code gives the levels and the moments, and our own scripts find the band edges among them."}, "notes": ["The DFT code calculated the crystal as relaxed in r²SCAN, with no atom moved, in r²SCAN0, which has 25% exact exchange at every range, with the rest of exchange and correlation from r²SCAN."], "values": {"band_gap_by_r²SCAN0_in_eV": 4.94}, "structure": {"cell": {"a": 5.503, "b": 5.579, "c": 15.452}, "sites": [["Na", "4c", 0.2582, 0.25, 0], ["Na", "4d", 0.2598, 0.2034, 0.25], ["Nb", "8e", 0.2438, 0.724, 0.1252], ["O", "4c", 0.6827, 0.25, 0], ["O", "4d", 0.1812, 0.7752, 0.25], ["O", "8e", 0.0411, 0.0449, 0.1079], ["O", "8e", 0.4579, 0.0337, 0.6428]], "relaxed_in": "r²SCAN", "starting_structure": "a measured one from the Crystallography Open Database"}, "notes_on_the_results": {"notes": ["Band gap (r²SCAN0): 4.94 eV, direct, at Γ. r²SCAN's own gap is 2.91 eV, and direct."]}, "run_times": {"this_calculation": ["r²SCAN0 single point with band energies (40 atoms, 18 k-points, bands at 9 k-points): 80 s on 16 vCPUs (AMD EPYC)."]}}